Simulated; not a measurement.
{"subject": "A step of wet etching: the Si–O bond of SiF₃–OSi(NH₂)₃, attacked in water by HF with H₃O⁺, with 3 further water molecules", "context": "The cluster is a free molecule that stands for one site of silicon oxynitride, with no lattice to hold it. The etchant is met in acidified HF. Clusters and etchants are crossed systematically, so this needn't be a workable etch, and one step's rate isn't a film's etch rate.", "cluster_smiles": "N[Si](N)(N)[O:2][Si:1](F)(F)F", "etchant_smiles": "[FH:3].[OH3+]", "numbered_atoms": "1 is the centre, 2 leaves it, and 3 or an atom like it attacks. Protons on N, O, S and halogens are free to move, so the names are of the starting forms.", "total_charge": 1, "method": {"search": "A learned potential (OrbMol-v2), with a correction for the solvent that we fitted to DFT, searched at random for the complexes, intermediates and saddles, with protons passing directly or by way of the other molecules. It kept only paths on which the named etchant breaks the named bond, though a water may bind the centre too, and which leave the cluster's other bonds whole. So an attack by another of the molecules, on another bond or on a capping group may be faster. Most of that search ran on a quicker network that we taught to copy the potential, which then refined the lowest. All structures are closed shells, so no path by way of radicals, or of the solid's own electrons and holes, was searched.", "structures_and_vibrations": "B3LYP-D4 in PySCF, in a C-PCM continuum of water with SMD's radii (but at least 2 Å for metals), then converged the lowest candidates, followed each saddle downhill to both its ends by relaxations in short steps, and gave the vibrations, by differences of its forces. Its basis is def2-SVP on H to F, and def2-TZVP on heavier atoms without the main groups' f functions, with diffuse functions on N, chalcogens and halogens. Every structure, vibration and energy here is from DFT or beyond. ", "energies": "Final energies are single points by PySCF, in the def2-TZVPD basis with density fitting, in SMD's continuum of water at 25 °C, with SMD18's radii for Br and I and at least 2 Å for each metal. Elements past Kr have def2's scalar-relativistic core potentials, and there is no other relativity, no spin–orbit coupling and no counterpoise correction. The second continuum is C-PCM, with 1.2 times the van der Waals radii (1.32 Å for H, and at least 2.4 Å for metals) and no surface tensions. The values in a vacuum are on the same structures. There most ions with two or more negative charges don't bind their last electrons, which only the basis holds in. CCSD(T) is a composite estimate of its basis limit in a vacuum, with ωB97M-V's solvation energy added: Hartree–Fock in quadruple zeta, MP2's correlation extrapolated from triple and quadruple zeta (both by PySCF), and Psi4's DLPNO-CCSD(T) less its local MP2 in triple zeta, with its normal cut-offs, but for a tight one on pairs and looser ones on triples. The bases are jun-cc-pV(n+d)Z for H, B to F and Al to Cl, cc-pwCVnZ for the d block, and aug-cc-pwCVnZ less its highest diffuse shell for the heavier p block, with core potentials from Cu on. The d block's outer cores and the heavier p block's d shells are correlated, and other cores are frozen. On 14 small reactions of ours, the local approximation was 0.014 eV (0.6% of their mean size) from canonical CCSD(T) on average, and at most 0.04 eV (3%), and bound every complex a little too weakly.", "charges_and_bond_orders": "Charges, Wiberg's bond orders (both in intrinsic atomic orbitals) and frontier levels are ωB97M-V's in SMD. Atoms are numbered by their lines in that point's own structure, and angles are in degrees.", "free_energies": "A free energy adds to each method's energy the zero-point and thermal terms of a rigid rotor and harmonic oscillator, with Grimme's free-rotor entropy for soft modes, at 1 mol/L. Each state is the lowest arrangement that was found for it, with no symmetry number or entropy of conformers, so values are for one bond. Changes of conformer and of hydrogen bonds, the moves of protons away from an intermediate's centre or within the reactants' and products' complexes, and a metal's uptake of water are all taken to be fast.", "barriers_and_rates": "The barrier is the largest rise in free energy along the path, from the separate reactants, their complex, or any intermediate that is reached before that rise's top. B3LYP-D4, with estimated thermal terms, judges which minima off the path are so reached. But where such a minimum seemed deep enough to raise the barrier, and its way in lay within about 30 kJ/mol of that top, ωB97M-V at 25 °C settles it for all methods. Every method's barrier is along the path that is lowest by ωB97M-V, which needn't be its own lowest. Rates are Eyring's, with no tunnelling or recrossing. The continuum is that of pure water at 25 °C at every temperature, which is a rough stand-in for a hot or concentrated bath, and its own entropy is counted in the energy. Bringing molecules together costs a gas's entropy here, so a barrier from the separate reactants probably grows too fast with temperature, by roughly 15 kJ/mol in 100 K, and these rates give no reliable activation energy."}, "known_errors": "These calculations missed their check against measurements, in every method. On 31 measured rates of molecules in water, ωB97M-V's barriers are 13 kJ/mol (17%) off on average, which is over a hundredfold in rate. It orders 49 of 53 clearly different pairs of molecules' rates rightly, but its differences are about as far off as the measured ones are large. Against 19 etch rates of Si, Ge and their compounds, each taken as one site's barrier, it's 27 kJ/mol (30%) off, and orders only 16 of 21 clear pairs rightly, so it doesn't predict selectivities. Its 22 activation energies are 30 kJ/mol (51%) too low on average. No molecule tested an oxidation, fluoride's attack on Si, or any bond of Si or Ge but Si–O, and nothing tested HfO₂, ZrO₂, a low-k film or any III–V compound but AlN. For Si–O bonds, ωB97M-V's barriers are 13 kJ/mol (19%) too high on average for four methylsiloxanes with H₃O⁺ and OH⁻, but 30 (30%) too low against six etch rates of silica. In our own tests, three new searches in place of the one, with an earlier and less thorough way of following them up, moved 102 barriers by 4 kJ/mol (6%) on average, 13 of them by over 10, and by at most 26. Converging and vibrating the structures again in a triple-zeta basis on every atom moved 21 smaller cases' barriers by 1.2 kJ/mol (1.4%) on average, and by at most 4. The forces leave out the grid's response. Adding it, on a finer grid, moved 34 structures' free energies by 0.3 kJ/mol on average (0.4% of a typical barrier), and by at most 3.", "separate_reactants": {"about": "The zero of every level is the cluster alone at 1 mol/L, and the etchant together with its waters at 1 mol/L, each in the continuum. That leaves out the coming together of HF and H₃O⁺ from a dilute bath, whose free energy is +21 kJ/mol by ωB97M-V at 1 mol/L, from three waters round each.", "cluster": {"centre": "Si6", "centre's_charge": 2.14, "centre's_neighbours": [{"atoms": "Si6–O5", "group": "O(Si), which leaves", "length_ang": 1.574, "bond_order": 0.83, "charge": -1.02, "hydrogen_bonds_accepted": 0}, {"atoms": "Si6–F7", "group": "F", "length_ang": 1.587, "bond_order": 0.66, "charge": -0.57, "hydrogen_bonds_accepted": 0, "angle_from_the_leaving_atom": 111}, {"atoms": "Si6–F8", "group": "F", "length_ang": 1.589, "bond_order": 0.65, "charge": -0.57, "hydrogen_bonds_accepted": 0, "angle_from_the_leaving_atom": 113}, {"atoms": "Si6–F9", "group": "F", "length_ang": 1.588, "bond_order": 0.66, "charge": -0.57, "hydrogen_bonds_accepted": 0, "angle_from_the_leaving_atom": 113}], "highest_filled_eV": -9.486, "lowest_empty_eV": 0.623}, "etchant_with_its_waters": {"molecules": "HF + H₃O⁺ + 3 H₂O", "highest_filled_eV": -12.274, "imaginary_modes_counted_as_real_per_cm": ["30i"]}}, "mechanism": "associative: the centre takes a new group, and the bond breaks afterwards", "lowest_path_found": [{"point": "the reactants' complex", "molecules": "Si₂H₇N₃OF₃⁺ + HF + 4 H₂O", "free_energy_at_25_C_kJ_per_mol": {"ωB97M-V": -21.8, "PBE0-D3(BJ)": -20.3, "r²SCAN-D4": -20.1, "LC-ωPBE-D3(BJ)": -20.8, "ωB97M-V in C-PCM": -30.8}, "energy_without_thermal_terms_by_ωB97M-V_kJ_per_mol": -86.1, "centre": "Si6", "centre's_charge": 2.12, "centre's_neighbours": [{"atoms": "Si6–O5", "group": "O(Si), which leaves", "length_ang": 1.581, "bond_order": 0.78, "charge": -1.01, "hydrogen_bonds_accepted": 0}, {"atoms": "Si6–F7", "group": "F", "length_ang": 1.584, "bond_order": 0.66, "charge": -0.56, "hydrogen_bonds_accepted": 0, "angle_from_the_leaving_atom": 115}, {"atoms": "Si6–F8", "group": "F", "length_ang": 1.598, "bond_order": 0.64, "charge": -0.58, "hydrogen_bonds_accepted": 0, "angle_from_the_leaving_atom": 109}, {"atoms": "Si6–F9", "group": "F", "length_ang": 1.585, "bond_order": 0.66, "charge": -0.56, "hydrogen_bonds_accepted": 0, "angle_from_the_leaving_atom": 115}]}, {"point": "saddle 1", "what": "Between the two ends of its descents, Si6–F10 forms and H21 moves from F10 to O14.", "unstable_mode_per_cm": "122i", "that_mode_mostly_changes": ["Si6–F10", "F10–H21", "O14–H21"], "free_energy_at_25_C_kJ_per_mol": {"ωB97M-V": -15.6, "PBE0-D3(BJ)": -13.1, "r²SCAN-D4": -17.9, "LC-ωPBE-D3(BJ)": -13.4, "ωB97M-V in C-PCM": -14.3}, "energy_without_thermal_terms_by_ωB97M-V_kJ_per_mol": -89.3, "centre": "Si6", "centre's_charge": 2.11, "centre's_neighbours": [{"atoms": "Si6–O5", "group": "O(Si), which leaves", "length_ang": 1.587, "bond_order": 0.77, "charge": -1.01, "hydrogen_bonds_accepted": 0}, {"atoms": "Si6–F7", "group": "F", "length_ang": 1.584, "bond_order": 0.66, "charge": -0.56, "hydrogen_bonds_accepted": 0, "angle_from_the_leaving_atom": 116}, {"atoms": "Si6–F8", "group": "F", "length_ang": 1.585, "bond_order": 0.66, "charge": -0.56, "hydrogen_bonds_accepted": 0, "angle_from_the_leaving_atom": 116}, {"atoms": "Si6–F9", "group": "F", "length_ang": 1.604, "bond_order": 0.63, "charge": -0.58, "hydrogen_bonds_accepted": 0, "angle_from_the_leaving_atom": 106}, {"atoms": "Si6–F10", "group": "F", "length_ang": 2.528, "bond_order": 0.11, "charge": -0.59, "hydrogen_bonds_accepted": 2, "angle_from_the_leaving_atom": 80}], "other_changing_bonds": [{"atoms": "F10–H21", "length_ang": 1.173, "bond_order": 0.38}, {"atoms": "O14–H21", "length_ang": 1.178, "bond_order": 0.45}]}, {"point": "intermediate 1", "what": "an adduct", "molecules": "Si₂H₈N₃OF₄⁺ + 4 H₂O", "free_energy_at_25_C_kJ_per_mol": {"ωB97M-V": -64.7, "PBE0-D3(BJ)": -61.9, "r²SCAN-D4": -63.7, "LC-ωPBE-D3(BJ)": -64.9, "ωB97M-V in C-PCM": -66.4}, "energy_without_thermal_terms_by_ωB97M-V_kJ_per_mol": -150.1, "centre": "Si6", "centre's_charge": 2.06, "centre's_neighbours": [{"atoms": "Si6–O5", "group": "O(Si), which leaves", "length_ang": 1.669, "bond_order": 0.63, "charge": -1.0, "hydrogen_bonds_accepted": 0}, {"atoms": "Si6–F7", "group": "F", "length_ang": 1.625, "bond_order": 0.61, "charge": -0.59, "hydrogen_bonds_accepted": 0, "angle_from_the_leaving_atom": 121}, {"atoms": "Si6–F8", "group": "F", "length_ang": 1.69, "bond_order": 0.52, "charge": -0.63, "hydrogen_bonds_accepted": 0, "angle_from_the_leaving_atom": 91}, {"atoms": "Si6–F9", "group": "F", "length_ang": 1.632, "bond_order": 0.6, "charge": -0.59, "hydrogen_bonds_accepted": 0, "angle_from_the_leaving_atom": 119}, {"atoms": "Si6–F10", "group": "F", "length_ang": 1.694, "bond_order": 0.51, "charge": -0.61, "hydrogen_bonds_accepted": 1, "angle_from_the_leaving_atom": 90}]}, {"point": "saddle 2", "what": "Between the two ends of its descents, Si6–O12 forms.", "unstable_mode_per_cm": "76i", "that_mode_mostly_changes": ["Si6–O12"], "free_energy_at_25_C_kJ_per_mol": {"ωB97M-V": -41.6, "PBE0-D3(BJ)": -35.1, "r²SCAN-D4": -39.1, "LC-ωPBE-D3(BJ)": -40.0, "ωB97M-V in C-PCM": -44.4}, "energy_without_thermal_terms_by_ωB97M-V_kJ_per_mol": -128.1, "centre": "Si6", "centre's_charge": 2.05, "centre's_neighbours": [{"atoms": "Si6–O5", "group": "O(Si), which leaves", "length_ang": 1.678, "bond_order": 0.61, "charge": -0.99, "hydrogen_bonds_accepted": 0}, {"atoms": "Si6–F7", "group": "F", "length_ang": 1.674, "bond_order": 0.54, "charge": -0.63, "hydrogen_bonds_accepted": 0, "angle_from_the_leaving_atom": 90}, {"atoms": "Si6–F8", "group": "F", "length_ang": 1.699, "bond_order": 0.51, "charge": -0.61, "hydrogen_bonds_accepted": 1, "angle_from_the_leaving_atom": 88}, {"atoms": "Si6–F9", "group": "F", "length_ang": 1.626, "bond_order": 0.59, "charge": -0.6, "hydrogen_bonds_accepted": 0, "angle_from_the_leaving_atom": 109}, {"atoms": "Si6–F10", "group": "F", "length_ang": 1.64, "bond_order": 0.6, "charge": -0.6, "hydrogen_bonds_accepted": 0, "angle_from_the_leaving_atom": 143}, {"atoms": "Si6–O12", "group": "OH₂", "length_ang": 3.071, "bond_order": 0.05, "charge": -0.76, "hydrogen_bonds_accepted": 1, "angle_from_the_leaving_atom": 73}]}, {"point": "intermediate 2", "what": "an adduct", "molecules": "Si₂H₁₀N₃O₂F₄⁺ + 3 H₂O", "free_energy_at_25_C_kJ_per_mol": {"ωB97M-V": -75.4, "PBE0-D3(BJ)": -64.2, "r²SCAN-D4": -72.4, "LC-ωPBE-D3(BJ)": -74.7, "ωB97M-V in C-PCM": -75.3}, "energy_without_thermal_terms_by_ωB97M-V_kJ_per_mol": -166.4, "centre": "Si6", "centre's_charge": 1.98, "centre's_neighbours": [{"atoms": "Si6–O5", "group": "O(Si), which leaves", "length_ang": 1.753, "bond_order": 0.52, "charge": -1.01, "hydrogen_bonds_accepted": 0}, {"atoms": "Si6–F7", "group": "F", "length_ang": 1.706, "bond_order": 0.5, "charge": -0.64, "hydrogen_bonds_accepted": 0, "angle_from_the_leaving_atom": 90}, {"atoms": "Si6–F8", "group": "F", "length_ang": 1.68, "bond_order": 0.53, "charge": -0.64, "hydrogen_bonds_accepted": 0, "angle_from_the_leaving_atom": 172}, {"atoms": "Si6–F9", "group": "F", "length_ang": 1.701, "bond_order": 0.49, "charge": -0.61, "hydrogen_bonds_accepted": 1, "angle_from_the_leaving_atom": 89}, {"atoms": "Si6–F10", "group": "F", "length_ang": 1.674, "bond_order": 0.54, "charge": -0.63, "hydrogen_bonds_accepted": 0, "angle_from_the_leaving_atom": 94}, {"atoms": "Si6–O12", "group": "OH₂", "length_ang": 1.916, "bond_order": 0.38, "charge": -0.69, "hydrogen_bonds_accepted": 0, "angle_from_the_leaving_atom": 87}]}, {"point": "saddle 3", "what": "Between the two ends of its descents, H26 moves from O12 to O11.", "unstable_mode_per_cm": "392i", "that_mode_mostly_changes": ["O12–H26", "O11–H26"], "free_energy_at_25_C_kJ_per_mol": {"ωB97M-V": -50.9, "PBE0-D3(BJ)": -41.0, "r²SCAN-D4": -54.7, "LC-ωPBE-D3(BJ)": -52.4, "ωB97M-V in C-PCM": -45.7}, "energy_without_thermal_terms_by_ωB97M-V_kJ_per_mol": -137.5, "note": "By ωB97M-V, with the thermal terms, it lies under a neighbouring minimum, and so is no barrier from that side.", "centre": "Si6", "centre's_charge": 1.97, "centre's_neighbours": [{"atoms": "Si6–O5", "group": "O(Si), which leaves", "length_ang": 1.804, "bond_order": 0.48, "charge": -0.99, "hydrogen_bonds_accepted": 1}, {"atoms": "Si6–F7", "group": "F", "length_ang": 1.686, "bond_order": 0.53, "charge": -0.64, "hydrogen_bonds_accepted": 0, "angle_from_the_leaving_atom": 176}, {"atoms": "Si6–F8", "group": "F", "length_ang": 1.681, "bond_order": 0.53, "charge": -0.64, "hydrogen_bonds_accepted": 0, "angle_from_the_leaving_atom": 91}, {"atoms": "Si6–F9", "group": "F", "length_ang": 1.701, "bond_order": 0.49, "charge": -0.61, "hydrogen_bonds_accepted": 1, "angle_from_the_leaving_atom": 89}, {"atoms": "Si6–F10", "group": "F", "length_ang": 1.726, "bond_order": 0.47, "charge": -0.64, "hydrogen_bonds_accepted": 0, "angle_from_the_leaving_atom": 89}, {"atoms": "Si6–O12", "group": "OH", "length_ang": 1.832, "bond_order": 0.46, "charge": -0.78, "hydrogen_bonds_accepted": 2, "angle_from_the_leaving_atom": 87}], "other_changing_bonds": [{"atoms": "O11–H26", "length_ang": 1.163, "bond_order": 0.47}, {"atoms": "O12–H26", "length_ang": 1.264, "bond_order": 0.37}]}, {"point": "intermediate 3", "what": "an adduct", "molecules": "Si₂H₉N₃O₂F₄ + H₃O⁺ + 2 H₂O", "free_energy_at_25_C_kJ_per_mol": {"ωB97M-V": -43.6, "PBE0-D3(BJ)": -33.7, "r²SCAN-D4": -47.0, "LC-ωPBE-D3(BJ)": -44.8, "ωB97M-V in C-PCM": -37.8}, "energy_without_thermal_terms_by_ωB97M-V_kJ_per_mol": -136.3, "centre": "Si6", "centre's_charge": 1.96, "centre's_neighbours": [{"atoms": "Si6–O5", "group": "O(Si), which leaves", "length_ang": 1.812, "bond_order": 0.47, "charge": -0.99, "hydrogen_bonds_accepted": 1}, {"atoms": "Si6–F7", "group": "F", "length_ang": 1.689, "bond_order": 0.53, "charge": -0.64, "hydrogen_bonds_accepted": 0, "angle_from_the_leaving_atom": 177}, {"atoms": "Si6–F8", "group": "F", "length_ang": 1.686, "bond_order": 0.53, "charge": -0.64, "hydrogen_bonds_accepted": 0, "angle_from_the_leaving_atom": 91}, {"atoms": "Si6–F9", "group": "F", "length_ang": 1.706, "bond_order": 0.49, "charge": -0.62, "hydrogen_bonds_accepted": 1, "angle_from_the_leaving_atom": 89}, {"atoms": "Si6–F10", "group": "F", "length_ang": 1.732, "bond_order": 0.47, "charge": -0.64, "hydrogen_bonds_accepted": 0, "angle_from_the_leaving_atom": 89}, {"atoms": "Si6–O12", "group": "OH", "length_ang": 1.808, "bond_order": 0.49, "charge": -0.82, "hydrogen_bonds_accepted": 2, "angle_from_the_leaving_atom": 87}]}, {"point": "saddle 4", "what": "Between the two ends of its descents, Si6–O5 breaks and H21 moves from O14 to O5.", "unstable_mode_per_cm": "116i", "that_mode_mostly_changes": ["O14–H21", "O5–H21", "O5–Si6"], "free_energy_at_25_C_kJ_per_mol": {"ωB97M-V": -32.8, "PBE0-D3(BJ)": -25.5, "r²SCAN-D4": -37.7, "LC-ωPBE-D3(BJ)": -33.8, "ωB97M-V in C-PCM": -31.2}, "energy_without_thermal_terms_by_ωB97M-V_kJ_per_mol": -119.8, "centre": "Si6", "centre's_charge": 1.99, "centre's_neighbours": [{"atoms": "Si6–O5", "group": "OH(Si), which leaves", "length_ang": 2.097, "bond_order": 0.27, "charge": -0.88, "hydrogen_bonds_accepted": 0}, {"atoms": "Si6–F7", "group": "F", "length_ang": 1.695, "bond_order": 0.49, "charge": -0.63, "hydrogen_bonds_accepted": 0, "angle_from_the_leaving_atom": 83}, {"atoms": "Si6–F8", "group": "F", "length_ang": 1.659, "bond_order": 0.56, "charge": -0.63, "hydrogen_bonds_accepted": 0, "angle_from_the_leaving_atom": 175}, {"atoms": "Si6–F9", "group": "F", "length_ang": 1.704, "bond_order": 0.51, "charge": -0.6, "hydrogen_bonds_accepted": 1, "angle_from_the_leaving_atom": 83}, {"atoms": "Si6–F10", "group": "F", "length_ang": 1.673, "bond_order": 0.54, "charge": -0.63, "hydrogen_bonds_accepted": 0, "angle_from_the_leaving_atom": 85}, {"atoms": "Si6–O12", "group": "OH", "length_ang": 1.729, "bond_order": 0.59, "charge": -0.9, "hydrogen_bonds_accepted": 1, "angle_from_the_leaving_atom": 87}], "other_changing_bonds": [{"atoms": "O5–H21", "length_ang": 1.117, "bond_order": 0.5}, {"atoms": "O14–H21", "length_ang": 1.318, "bond_order": 0.32}]}, {"point": "the products' complex", "molecules": "SiHOF₄⁻ + SiH₉N₃O²⁺ + 3 H₂O", "free_energy_at_25_C_kJ_per_mol": {"ωB97M-V": -56.9, "PBE0-D3(BJ)": -55.7, "r²SCAN-D4": -55.4, "LC-ωPBE-D3(BJ)": -58.6, "ωB97M-V in C-PCM": -56.1}, "energy_without_thermal_terms_by_ωB97M-V_kJ_per_mol": -139.1, "centre": "Si6", "centre's_charge": 2.06, "centre's_neighbours": [{"atoms": "Si6–O5", "group": "OH(Si), which leaves", "length_ang": 5.985, "bond_order": 0, "charge": -0.9, "hydrogen_bonds_accepted": 0}, {"atoms": "Si6–F7", "group": "F", "length_ang": 1.684, "bond_order": 0.53, "charge": -0.64, "hydrogen_bonds_accepted": 0}, {"atoms": "Si6–F8", "group": "F", "length_ang": 1.711, "bond_order": 0.48, "charge": -0.62, "hydrogen_bonds_accepted": 1}, {"atoms": "Si6–F9", "group": "F", "length_ang": 1.632, "bond_order": 0.6, "charge": -0.6, "hydrogen_bonds_accepted": 0}, {"atoms": "Si6–F10", "group": "F", "length_ang": 1.63, "bond_order": 0.6, "charge": -0.6, "hydrogen_bonds_accepted": 0}, {"atoms": "Si6–O12", "group": "OH", "length_ang": 1.666, "bond_order": 0.69, "charge": -0.89, "hydrogen_bonds_accepted": 1}]}], "barrier": {"at_25_C_kJ_per_mol": {"ωB97M-V": 42.6, "PBE0-D3(BJ)": 38.7, "r²SCAN-D4": 34.7, "LC-ωPBE-D3(BJ)": 40.9, "ωB97M-V in C-PCM": 44.1}, "range_over_the_methods_kJ_per_mol": 9.4, "that_range_as_percent_of_ωB97M-V's_barrier": 22, "by_ωB97M-V_it_runs": "from intermediate 2 to saddle 4", "its_parts_by_ωB97M-V_kJ_per_mol": {"energy_in_a_vacuum": 18.7, "the_continuum": 27.9, "zero_point_energy": -8.0, "thermal_enthalpy": -3.5, "minus_T_times_entropy": 7.5}, "the_same_rise_by_the_structures'_B3LYP-D4_kJ_per_mol": 42.8}, "rates": [{"celsius": 25, "barrier_by_ωB97M-V_kJ_per_mol": 42.6, "log10_of_the_rate_per_second_with_1_mol_per_L_of_etchant_with_its_parts_together": {"ωB97M-V": 5.3, "PBE0-D3(BJ)": 6.0, "r²SCAN-D4": 6.7, "LC-ωPBE-D3(BJ)": 5.6, "ωB97M-V in C-PCM": 5.1}}, {"celsius": 80, "barrier_by_ωB97M-V_kJ_per_mol": 43.8, "log10_of_the_rate_per_second_with_1_mol_per_L_of_etchant_with_its_parts_together": {"ωB97M-V": 6.4, "PBE0-D3(BJ)": 7.0, "r²SCAN-D4": 7.6, "LC-ωPBE-D3(BJ)": 6.6, "ωB97M-V in C-PCM": 6.2}}], "net_reaction": {"about": "That bond's reaction with the neutral reagent, between separate molecules in the continuum with no explicit water, each at 1 mol/L but for water, which is pure. Against eight measured equilibria, ωB97M-V's net reactions are 28 kJ/mol (109%) too favourable for the four in which HF replaces a borate's OH, and 6 (47%) off on average for the rest. Against the NBS tables (Wagman et al., J. Phys. Chem. Ref. Data 11, Suppl. 2, 1982), ωB97M-V in SMD hydrates a lone HF 14 kJ/mol (43%) too weakly, and a water 4 kJ/mol (16%) too strongly, which by itself makes the side with HF too high.", "smiles": "F + N[Si](N)(N)O[Si](F)(F)F >> F[Si](F)(F)F + N[Si](N)(N)O", "free_energy_at_25_C_kJ_per_mol": {"ωB97M-V": -1.8, "PBE0-D3(BJ)": -0.1, "r²SCAN-D4": -5.2, "LC-ωPBE-D3(BJ)": 2.9, "CCSD(T)": -3.9, "ωB97M-V in C-PCM": 0.9}, "energy_without_thermal_terms_by_ωB97M-V_kJ_per_mol": 5.8}, "other_saddles_or_held_points": {"about": "These are the structures' own B3LYP-D4 energies, with no thermal terms, above the reactants' complex. None is on the paths above.", "list": [{"between": ["the products' complex", "an adduct"], "is_a_saddle": true, "energy_kJ_per_mol": -6.2, "changing_bonds_ang": ["O–Si 3.11"]}, {"between": ["intermediate 2", "a side reaction's product"], "is_a_saddle": true, "energy_kJ_per_mol": -3.1, "changing_bonds_ang": ["Si–F 2.55", "N–H 1.34", "O–H 1.18"]}]}, "starts_in_the_search": 9247, "series": ["SiF₃ bound to another Si through O, in which what changes is the group that leaves", "SiF₃–OSi(NH₂)₃ with each etchant"], "structures_ang": {"the separate cluster": ["N -1.439 -0.045 1.647", "Si -0.482 -0.443 0.292", "N -1.521 -1.065 -0.890", "N 0.865 -1.498 0.346", "O 0.237 1.044 -0.050", "Si 1.352 1.809 -0.855", "F 0.982 3.342 -1.035", "F 1.585 1.226 -2.314", "F 2.766 1.776 -0.133", "H -2.011 -0.763 2.087", "H -1.089 0.612 2.341", "H -1.176 -1.535 -1.723", "H -2.473 -0.728 -1.004", "H 0.706 -2.501 0.424", "H 1.698 -1.232 0.868"], "the reactants' complex": ["N 1.389 0.618 2.064", "Si 1.457 0.763 0.401", "N 2.943 1.305 -0.158", "N 0.269 1.956 -0.311", "O 0.844 -0.627 -0.228", "Si 0.829 -2.122 -0.739", "F -0.255 -3.053 -0.058", "F 2.215 -2.809 -0.340", "F 0.778 -2.281 -2.315", "F -2.125 1.888 1.100", "O -0.598 1.050 -2.874", "O -1.633 -1.090 -1.478", "O -0.703 -1.472 2.818", "O -2.435 -0.451 0.990", "H -0.398 -2.378 2.648", "H 1.808 1.292 2.698", "H 3.816 0.929 0.207", "H 3.067 1.735 -1.073", "H 0.011 1.719 -1.296", "H -0.629 1.977 0.223", "H -1.805 -0.880 1.627", "H -1.176 1.641 -3.382", "H 0.730 -0.021 2.514", "H 0.091 0.771 -3.499", "H -2.153 -0.724 0.072", "H -2.216 -1.638 -2.023", "H 0.629 2.918 -0.312", "H -1.098 -1.507 3.703", "H -1.371 -0.325 -2.043", "H -2.280 0.818 1.067"], "saddle 1": ["N 1.497 -0.270 0.956", "Si 0.040 0.549 1.689", "N 0.451 2.174 1.675", "N -0.351 0.011 3.226", "O -1.107 0.020 0.641", "Si -2.544 -0.516 0.234", "F -3.527 0.540 -0.421", "F -2.567 -1.908 -0.523", "F -3.302 -0.871 1.603", "F -1.575 -0.030 -2.050", "O 1.911 0.898 -1.588", "O -0.347 2.364 -1.835", "O 0.700 -2.820 -0.124", "O 0.440 -1.216 -2.274", "H 2.311 -0.266 1.583", "H 1.792 0.192 0.064", "H -0.082 2.857 2.209", "H 0.953 2.603 0.901", "H 0.149 0.320 4.056", "H -0.922 -0.813 3.398", "H -0.588 -0.651 -2.169", "H 1.189 1.568 -1.725", "H 2.709 1.246 -2.013", "H -0.901 1.557 -1.948", "H 1.295 -1.260 0.706", "H -0.462 2.867 -2.655", "H 1.322 -3.561 -0.202", "H -0.125 -3.210 0.208", "H 1.125 -0.509 -2.103", "H 0.519 -1.864 -1.522"], "intermediate 1": ["N -1.429 0.464 1.026", "Si -0.546 1.402 -0.233", "N -1.496 0.988 -1.716", "N -0.539 3.049 -0.014", "O 0.885 0.697 -0.284", "Si 2.104 0.300 -1.352", "F 3.405 1.256 -1.529", "F 1.322 1.125 -2.602", "F 1.991 -1.087 -2.206", "F 2.908 -0.542 -0.121", "O -0.991 -2.261 0.490", "O 0.222 0.201 3.227", "O 1.397 -1.840 1.770", "O -1.040 -1.673 -2.180", "H -1.481 -0.561 0.800", "H -2.382 0.799 1.221", "H -2.507 1.172 -1.636", "H -1.164 1.519 -2.534", "H 0.222 3.526 0.467", "H -1.373 3.629 -0.098", "H 2.004 -1.430 1.119", "H -0.990 -2.014 -1.253", "H -1.499 -2.993 0.873", "H -0.119 -2.254 0.957", "H -0.884 0.493 1.936", "H 0.851 0.924 3.369", "H 0.746 -0.523 2.807", "H 1.901 -2.555 2.187", "H -0.139 -1.766 -2.530", "H -1.381 -0.047 -1.960"], "saddle 2": ["N -2.370 -0.664 -0.367", "Si -1.238 0.761 -0.182", "N -2.004 2.236 -0.111", "N -0.314 0.661 -1.719", "O -0.315 0.338 1.020", "Si 0.613 0.407 2.416", "F 0.869 2.043 2.170", "F 0.537 -1.289 2.480", "F -0.367 0.608 3.698", "F 2.154 0.287 2.966", "O 1.034 -1.789 -1.486", "O 2.542 -0.048 0.071", "O -0.642 -2.719 0.457", "O 1.940 2.207 -1.301", "H -1.859 -1.556 -0.142", "H -3.161 -0.610 0.290", "H -2.278 2.666 0.770", "H -2.470 2.659 -0.913", "H -0.864 0.862 -2.565", "H 0.491 1.349 -1.686", "H 1.779 2.939 -0.685", "H 0.483 -2.320 -0.863", "H -2.786 -0.762 -1.304", "H 1.344 -2.397 -2.174", "H 3.434 -0.362 0.280", "H 2.138 -0.748 -0.491", "H 0.134 -0.283 -1.837", "H -0.880 -3.629 0.693", "H -0.245 -2.318 1.260", "H 2.303 1.471 -0.745"], "intermediate 2": ["N -0.189 0.955 -3.043", "Si -0.305 0.731 -1.398", "N 0.183 2.220 -0.453", "N -2.060 0.641 -0.932", "O 0.409 -0.506 -0.735", "Si 2.063 -1.047 -0.521", "F 2.604 0.551 -0.776", "F 3.617 -1.524 -0.097", "F 1.468 -2.594 -0.138", "F 2.267 -1.444 -2.134", "O 0.030 1.086 2.111", "O 1.865 -0.624 1.337", "O -2.076 -0.493 1.598", "O -1.000 -2.894 1.023", "H -0.716 1.659 -3.558", "H -1.709 -1.407 1.447", "H 1.182 2.415 -0.613", "H 0.083 2.048 0.576", "H -2.171 0.264 0.052", "H -2.563 1.539 -0.976", "H -0.861 -3.486 1.777", "H -0.805 0.550 2.120", "H 0.584 0.569 -3.583", "H 2.703 -0.426 1.787", "H 1.184 0.053 1.647", "H -0.113 -2.782 0.618", "H -2.577 -0.004 -1.545", "H 0.132 1.474 2.993", "H -2.893 -0.601 2.109", "H -0.334 3.077 -0.692"], "saddle 3": ["N -2.965 0.865 0.057", "Si -1.367 1.259 0.296", "N -0.548 1.944 -1.201", "N -1.330 2.711 1.403", "O -0.432 0.095 0.818", "Si 1.342 0.126 1.138", "F 3.017 0.167 1.325", "F 1.075 0.198 2.796", "F 1.336 -1.575 1.181", "F 1.294 1.848 1.043", "O 0.820 -1.851 -1.916", "O 1.561 0.101 -0.681", "O -1.386 -2.213 -0.495", "O 2.516 -3.359 -0.536", "H -3.255 -0.076 -0.202", "H 2.278 -4.277 -0.333", "H -0.337 2.952 -1.177", "H 0.361 1.440 -1.306", "H -1.765 2.505 2.315", "H -0.349 2.976 1.592", "H 2.209 -2.834 0.233", "H -1.069 -1.586 0.189", "H -3.694 1.558 -0.103", "H 1.449 -2.553 -1.577", "H 2.471 0.305 -0.948", "H 1.174 -0.901 -1.347", "H -1.812 3.545 1.035", "H -0.061 -2.074 -1.485", "H -1.439 -3.075 -0.054", "H -1.095 1.780 -2.059"], "intermediate 3": ["N -2.956 0.851 0.039", "Si -1.361 1.252 0.294", "N -0.523 1.931 -1.192", "N -1.345 2.707 1.397", "O -0.428 0.094 0.832", "Si 1.359 0.143 1.132", "F 3.035 0.203 1.331", "F 1.093 0.191 2.797", "F 1.371 -1.563 1.175", "F 1.283 1.872 1.079", "O 0.786 -1.862 -1.907", "O 1.563 0.141 -0.664", "O -1.359 -2.209 -0.473", "O 2.468 -3.343 -0.576", "H -3.239 -0.091 -0.226", "H 2.220 -4.260 -0.378", "H -0.303 2.936 -1.167", "H 0.387 1.413 -1.272", "H -1.804 2.508 2.299", "H -0.366 2.963 1.609", "H 2.198 -2.822 0.211", "H -1.052 -1.576 0.212", "H -3.686 1.541 -0.129", "H 1.431 -2.560 -1.558", "H 2.472 0.345 -0.929", "H 1.120 -0.968 -1.412", "H -1.809 3.545 1.015", "H -0.096 -2.077 -1.449", "H -1.402 -3.072 -0.033", "H -1.055 1.768 -2.057"], "saddle 4": ["N 0.652 1.509 -2.197", "Si -0.335 0.294 -1.273", "N -1.913 0.104 -1.762", "N 0.500 -1.279 -1.597", "O -0.164 0.760 0.258", "Si 1.684 1.248 1.122", "F 2.285 0.266 -0.121", "F 3.152 1.509 1.850", "F 1.386 -0.158 2.037", "F 0.778 2.132 2.216", "O -2.192 -2.175 1.758", "O 1.759 2.570 0.009", "O 0.421 -2.427 0.917", "O -1.992 0.457 1.836", "H 1.339 1.115 -2.855", "H 1.185 2.085 -1.469", "H -2.179 -0.453 -2.573", "H -2.654 0.737 -1.466", "H 1.494 -1.177 -1.844", "H 0.484 -1.862 -0.710", "H -0.991 0.637 0.999", "H 0.925 -3.232 1.113", "H 0.064 2.157 -2.740", "H 0.858 -1.700 1.415", "H 1.337 3.377 0.337", "H -2.791 -2.463 1.051", "H 0.055 -1.838 -2.340", "H -1.284 -2.381 1.431", "H -2.135 -0.539 1.869", "H -1.727 0.727 2.730"], "the products' complex": ["N -0.197 1.125 0.678", "Si -1.053 0.400 -0.756", "N -0.978 1.326 -2.136", "N -0.032 -1.056 -1.031", "O -2.545 0.050 -0.314", "Si 3.210 1.112 -1.569", "F 3.975 1.462 -3.028", "F 2.440 0.762 -0.081", "F 2.724 2.664 -1.427", "F 4.641 0.730 -0.889", "O -0.713 -0.521 2.893", "O 2.226 -0.031 -2.278", "O 0.711 -2.272 1.333", "O -3.326 -0.776 2.074", "H -0.512 2.087 0.865", "H 0.830 1.169 0.521", "H -0.154 1.369 -2.732", "H -1.655 2.057 -2.345", "H 0.862 -0.791 -1.521", "H 0.239 -1.569 -0.142", "H -2.841 -0.264 0.590", "H 0.220 -1.745 2.007", "H -0.346 0.580 1.567", "H -4.000 -0.202 2.474", "H 2.343 -0.155 -3.232", "H -1.685 -0.649 2.793", "H -0.506 -1.739 -1.637", "H -0.556 -0.274 3.817", "H 0.393 -3.182 1.436", "H -3.717 -1.666 2.071"]}, "run_times": ["search by a learned potential (OrbMol-v2) plus a model of solvation (30 atoms): 780 s on 32 vCPUs (Intel Xeon).", "convergence of saddles, with the descents to their ends, by B3LYP-D4 in C-PCM water, in PySCF, 9 runs (30 atoms): 253 to 1,668 s each on 16 vCPUs (AMD EPYC, Intel Xeon).", "relaxation of the lowest candidates by B3LYP-D4 in C-PCM water, in PySCF, 6 runs (30 atoms): 99 to 856 s each on 16 vCPUs (AMD EPYC).", "vibrations by B3LYP-D4 in C-PCM water, in PySCF, 9 runs (30 atoms): 590 to 1,062 s each on 32 vCPUs (AMD EPYC).", "search by a learned potential (OrbMol-v2) plus a model of solvation, 3 runs (12 to 15 atoms): 99 to 392 s each on 16 vCPUs (AMD EPYC).", "relaxation of the lowest candidates by B3LYP-D4 in C-PCM water, in PySCF (15 atoms): 373 s on 8 vCPUs (Intel Xeon).", "vibrations by B3LYP-D4 in C-PCM water, in PySCF (15 atoms): 196 s on 16 vCPUs (AMD EPYC).", "relaxation of the lowest candidates by B3LYP-D4 in C-PCM water, in PySCF, 4 runs (2 to 15 atoms): 12 to 165 s each on 4 vCPUs (AMD EPYC, Intel Xeon).", "vibrations by B3LYP-D4 in C-PCM water, in PySCF, 4 runs (2 to 15 atoms): 7 to 311 s each on 4 vCPUs (AMD EPYC).", "search by a learned potential (OrbMol-v2) plus a model of solvation, 2 runs (2 to 5 atoms): 11 to 22 s each on 4 vCPUs (AMD EPYC, Intel Xeon).", "def2-TZVPD single points in PySCF, in four functionals in SMD water, and in ωB97M-V also in C-PCM and a vacuum, 9 runs (30 atoms): 635 to 922 s each on 8 vCPUs (AMD EPYC, Intel Xeon).", "def2-TZVPD single points in PySCF, in four functionals in SMD water, and in ωB97M-V also in C-PCM and a vacuum, 5 runs (2 to 15 atoms): 11 to 232 s each on 4 vCPUs (AMD EPYC, Intel Xeon)."]}